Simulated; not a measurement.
{"formula": "Na2NpF8", "space_group": "I4/mmm", "property": "electric field gradients and quadrupole couplings", "method": {"name": "r²SCAN+U (U = 1 eV on Np)", "program": "dft", "known_error": "In our tests on 74 crystals, none a known magnet or with a U, 83 quadrupole couplings lay typically 10% from the measured ones, but small ones can be far off, and in four salts with nearly degenerate d orbitals Fe's Mössbauer splittings were mostly 1.6 to 3 times too large."}, "notes": ["The gradients are for atoms at rest. Vzz is the tensor's principal value of largest size. A coupling is the size of eQVzz/h, for the isotope's tabulated quadrupole moment Q (Stone, IAEA, INDC(NDS)-0833, 2021).", "Spin–orbit coupling is left out, which can move the gradients at and beside Np. In our tests it moved some heavy elements' by next to nothing, and Bi's in Bi₂Se₃ by over half.", "The gradients are those of the magnetic state, whose order, uneven filling of the orbitals or slight distortion can give a site a gradient or an asymmetry that the structure's symmetry forbids. Where it makes a site's atoms differ, the largest is given. An NQR line leaves out the hyperfine field of that order, which would split it.", "The remaining notes are on the crystal's structure and ground state.", "The ground state's moments on neptunium are the spins alone, without the orbital moments that spin–orbit coupling brings. The real moments on neptunium, and their order, may be quite different, or they may vanish.", "With spin–orbit coupling a gap in r²SCAN+U is usually too narrow, so it needn't be nearer the real one than the gap without.", "r²SCAN+U can choose the wrong magnetic order, or give one to a crystal that really has none."], "caution": "The crystal's structure or ground state is in some doubt; see the notes after the results.", "structure": {"cell": {"a": 5.503, "c": 10.393}, "sites": [["Na", "4d", 0, 0.5, 0.25], ["Np", "2a", 0, 0, 0], ["F", "16m", 0.2209, 0.2209, 0.1183]], "relaxed_in": "r²SCAN+U (U = 1 eV on Np)", "starting_structure": "a guess, made by putting other elements into another crystal's structure, and relaxing or resizing it with learned potentials"}, "values": {"sites": {"Na": {"Vzz_1e21_V_per_m2": 0.034, "asymmetry": 0.0, "Vzz_axis": "along c", "isotope": "23Na", "quadrupole_coupling_size_MHz": 0.086, "highest_NQR_line_MHz": 0.043}, "Np": {"Vzz_1e21_V_per_m2": null}, "F": {"Vzz_1e21_V_per_m2": 9.71, "asymmetry": 0.02}}}, "ground_state": {"method": "r²SCAN+U", "program": "dft", "energy_above_hull_meV_per_atom": 30, "magnetic_order": "ferromagnetic", "kind_of_order_is_decided_in_this_method": false}, "notes_on_the_results": {"notes": ["In 10²¹ V/m², Vzz comes out as −2.29 (asymmetry 0.00) at Np. That isn't given as a value, since the f shell may be partly filled, and this calculation can't be relied on for which of its orbitals are filled.", "The remaining notes are on the crystal's structure and ground state.", "The magnetic order is undecided, since the lowest states are too close to rank with confidence.", "The gap depends on the order: in r²SCAN+U and on the same k-points, another state, with opposed spins and no net moment, has a gap that is 0.11 eV wider.", "The electrons with a U may settle in several states, and this is the lowest that a search found in this cell."]}, "run_times": {"this_property": ["r²SCAN+U single point with electric field gradients (11 atoms, 256 k-points, spin-polarised): 18 s on 4 vCPUs (AMD EPYC)."]}}